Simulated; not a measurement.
{"step": "CF2* → CF* + F*", "face": "Rh(100)", "about": "Part of a network of reactions for the thermal atomic layer deposition of Rh on itself. The slab was cut from the crystal at rev-vdW-DF2's lattice (a = 3.811 Å), and is 7.6 Å thick, with its lowest 60% of atoms held. In rev-vdW-DF2 its surface energy is 14% above that of the lowest face that was tried, (111). In rev-vdW-DF2's tests of this slab with Cl, CO and an adatom, a finer k-mesh than the energies' moved an energy of adsorption by up to 0.01 eV (0.6%), a wider cell (where the site was the same) by 0.007 eV (0.4%), and more held layers by 0.02 eV (1.1%), where the percentages are of those energies' mean size.", "method": "Plane-wave PAW DFT in our DFT code. rev-vdW-DF2 made the structures and vibrations, from starts that learned potentials proposed, and r²SCAN+rVV10, optB88-vdW and RPBE are single points on those structures. optB88-vdW is close kin to rev-vdW-DF2, so their agreement shows little, and RPBE has no dispersion, so it binds large fragments too weakly. A star marks what is adsorbed. Each fragment is alone in its cell on a clean face, where a film that grows is crowded and rough. Energies are electronic, with no zero-point energy unless they say so. The slab is Rh80, with its lowest 48 atoms held, in a cell of 1.16 nm² by 22.5 Å, with a dipole correction. Its k-mesh is 2×2 shifted for structures and 3×3 for energies, which are extrapolated from a Gaussian smearing of 0.2 eV. Each energy had a search for lower electronic states. rev-vdW-DF2's also tested for a magnet, and the other methods have spin only where it found one. Wavenumbers are with the slab held still, so by the reduced mass the stretch of a bond to one of its atoms is too low, by up to about half where that atom is much the lighter. Reactants and products are each at their lowest found, and apart, from runs that aren't among those timed here. Atoms count as bonded within 1.22 times the sum of their covalent radii plus 0.1 Å, and hollows of different stacking aren't told apart.", "search": "The learned potential PET-MAD began 18 scans and 40 guesses with the bonds half made, and refined the lowest, which it also tried at 24 other places. Another learned potential climbed from 32 copies of the lowest tops. DFT tried 1 of the lowest paths, and a lower one may exist. Moves between sites and conformers are taken to be faster than the step. One calculator jumped between all these structures, which is the likely cause of any warning on its trajectory's energy.", "known_errors": ["Against 15 barriers of small molecules on Ru, Rh, Ir and NiAl, derived from measurements (three are those of functionals that match molecular beams, one of them RPBE), the mean absolute error was 0.41 eV (46% of the mean size) in rev-vdW-DF2, 0.50 (55%) in r²SCAN+rVV10, 0.35 (39%) in optB88-vdW and 0.16 (18%) in RPBE. On average rev-vdW-DF2 put the 7 from the gas 0.56 eV (77%) too low, the 5 splittings on the surface 0.29 eV (31%) too low and the 3 recombinations 0.28 eV (22%) too high. In rev-vdW-DF2, 29 differences between them of over 0.2 eV (0.87 on average) were 58% off, and 86% had the right sign. So rev-vdW-DF2 missed our pass mark (0.2 eV and 25%, with differences under 50% off and 85% right in sign). RPBE met it. Trends between faces are barely tested. No measured case had a halogen, a precursor or a large ligand, or was on Mo or a silicide.", "A random 162 steps were searched again on PET-MAD alone, about three times as hard and from another seed. In rev-vdW-DF2 its top was over 0.1 eV lower (about 14% of a typical barrier) in 24, and that much higher in 11. Only 10 of the lower ones were converged saddles that lead to the products, and those were at most 0.5 eV lower.", "As a test of the program alone, VASP made r²SCAN+rVV10 single points on the same structures for 1099 steps of smaller fragments without spin. Its barriers differed from our DFT code's by a mean 0.004 eV (0.6% of their mean size), and by at most 0.03."], "outcome": "The top is a saddle that was converged on DFT's forces, with a negative curvature along its mode. DFT relaxations from its two sides gave the structures before and after it. Those could stop at 0.05 eV/Å, so either may be a shelf and no true minimum.", "top_above_the_reactants_eV": {"rev-vdW-DF2": 0.31, "r²SCAN+rVV10": 0.27, "optB88-vdW": 0.3, "RPBE": 0.42, "range": "0.15 eV, 46% of their mean size (0.04 eV without RPBE)"}, "reaction_energy_eV": {"rev-vdW-DF2": -0.89, "r²SCAN+rVV10": -1.04, "optB88-vdW": -0.86, "RPBE": -0.77, "range": "0.27 eV, 30% of their mean size (0.18 eV without RPBE)", "signs": "agree"}, "rates": {"about": "By transition-state theory, at kT/h over the highest in free energy of the top and the two sides, with no tunnelling, diffusion or count of equivalent paths. Where two fragments meet, a constant is per site, and is to be multiplied by both coverages. The adsorbate's atoms vibrate harmonically on a rigid slab, with imaginary modes and those under 50 cm⁻¹ raised to that, which understates the entropy of what is loosely bound.", "°C": [200, 300, 400], "forward": {"rev-vdW-DF2_zero_point_change_to_the_top_eV": -0.04, "rev-vdW-DF2_prefactor_over_the_top_at_300_°C_per_s": "3.3e+12", "log10_rate_constant_per_s": {"rev-vdW-DF2": [9.6, 10.1, 10.5], "r²SCAN+rVV10": [10.1, 10.5, 10.9], "optB88-vdW": [9.8, 10.3, 10.6], "RPBE": [8.5, 9.2, 9.7], "range": [1.6, 1.3, 1.2], "range_without_RPBE": [0.5, 0.4, 0.4]}}, "backward": {"rev-vdW-DF2_zero_point_change_to_the_top_eV": 0.01, "rev-vdW-DF2_prefactor_over_the_top_at_300_°C_per_s": "3.5e+12", "log10_rate_constant_per_s": {"rev-vdW-DF2": [-0.3, 2.0, 3.5], "r²SCAN+rVV10": [-1.4, 1.0, 2.8], "optB88-vdW": [0.1, 2.3, 3.8], "RPBE": [-0.1, 2.1, 3.6], "range": [1.5, 1.3, 1.0], "range_without_RPBE": [1.5, 1.3, 1.0]}}}, "in_rev-vdW-DF2": {"apart": {"CF2*": "C to 2 Rh", "CF*": "C to 4 Rh", "F*": "F to 2 Rh"}, "along_the_path": {"before": {"eV_against_the_top_on_the_structures_mesh": -0.29, "parting_F1–C2_Å": 1.37, "bonded": "C to 2 Rh"}, "top": {"eV_against_the_top_on_the_structures_mesh": 0.0, "parting_F1–C2_Å": 1.73, "bonded": "F to 2 Rh; C to 2 Rh"}, "after": {"eV_against_the_top_on_the_structures_mesh": -1.21, "parting_F1–C2_Å": 4.15, "bonded": "F to 2 Rh; C to 4 Rh"}}, "at_the_top": {"bonds_to_the_slab_Å": {"F1–Rh(s)": [2.35, 2.35], "C2–Rh(s)": [1.96, 1.96]}, "own_bonds_Å": {"F1–C2": 1.73, "C2–F3": 1.31}, "bader_charge_e": -0.53, "bader_charges_e": {"F1": -0.56, "C2": 0.66, "F3": -0.62}, "work_function_eV": {"clean": 5.37, "with_it": 5.52}, "d_band_centre_of_the_bonded_atoms_when_clean_eV": -1.69, "largest_move_of_a_slab_atom_Å": 0.1, "wavenumbers_cm-1": "306i 139 143 154 268 308 507 526 1149", "structure_Å": "F1 0.00 0.00 1.79; C2 0.00 -1.70 1.47; F3 0.00 -2.11 2.72; Rh(s) 1.40 0.66 0.03; Rh(s) -1.41 0.66 0.03; Rh(s) 1.35 -2.07 0.10; Rh(s) -1.35 -2.07 0.10"}}, "run_times": ["a search for a fragment's poses with the learned potential PET-MAD (83 atoms): 602 s on 16 vCPUs (Intel Xeon).", "a search for a step's saddles with the learned potential PET-MAD (83 atoms): 1,039 s on 16 vCPUs (AMD EPYC).", "rev-vdW-DF2 search for a saddle and its ends in our DFT code, with the learned potential PET-MAD choosing the steps (83 atoms): 577 s on 16 vCPUs (AMD EPYC).", "rev-vdW-DF2 relaxation of a slab in our DFT code (80 atoms): 67 s on 16 vCPUs (Intel Xeon).", "rev-vdW-DF2 single point on a slab in our DFT code, with a search for lower electronic states, 3 runs (80 to 83 atoms): 26 to 531 s each on 16 vCPUs (AMD EPYC).", "r²SCAN+rVV10 single point on a slab in our DFT code, with a search for lower electronic states, 2 runs (80 to 83 atoms): 200 to 309 s each on 16 vCPUs (AMD EPYC, Intel Xeon).", "optB88-vdW single point on a slab in our DFT code, with a search for lower electronic states, 2 runs (80 to 83 atoms): 54 to 98 s each on 16 vCPUs (AMD EPYC, Intel Xeon).", "RPBE single point on a slab in our DFT code, with a search for lower electronic states, 2 runs (80 to 83 atoms): 41 to 63 s each on 16 vCPUs (AMD EPYC, Intel Xeon).", "searches for saddles and their ends with a learned potential, and not DFT (83 atoms): 8 s on one shared H100.", "rev-vdW-DF2 force constants of an adsorbate by finite differences in our DFT code (83 atoms): 415 s on 16 vCPUs (Intel Xeon)."]}